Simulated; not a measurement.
{"series": "Capture at the levels of V_i in silicon", "what_changes": "the charge", "about": "These values are gathered from the members' own records, and the series may have further members that aren't given here. A pair of members is compared in the methods that have both. The methods disagree on it if two put it in opposite orders, each by more than any stated margin, and it's otherwise too close to tell if one is within that margin. Signs are counted likewise. A percentage is null where the mean size is within the margin. Agreement between methods doesn't show that they're right.", "quantities": [{"quantity": "the level above the valence band, in eV", "methods_and_checks": ["DFT, in supercells of 120 to 224 sites, with the screened hybrid HSE06, r²SCAN with 1/ε∞ of exact exchange (DD-r²SCAN), the middle-range hybrid HISS and plain r²SCAN. Each has its own band edges and its own curves, along the line between the two charges' minima. A small v is a vacancy. HSE06's levels passed their lab check, missing 55 measured ones, mostly in Si, Ge and GaN, by 0.13 eV on average (10% of the gap), while HISS's and r²SCAN's failed it. HSE06's differences within a host missed by 0.14 eV, nearly their own mean size, its only three in oxides were about 0.4 eV too shallow, and no gate oxide or silicon nitride was checked."], "members": [{"member": "(+2/+1)", "note": "Its own record has further notes.", "HSE06": 0.43, "DD-r²SCAN": 0.4, "HISS": 0.63, "r²SCAN": 0.2}, {"member": "(+1/0)", "note": "Its own record has further notes.", "HSE06": 0.98, "DD-r²SCAN": 0.86, "HISS": 1.38, "r²SCAN": 0.57}], "agreement": {"margin": 0.03, "all methods": {"on_each_member's_sign": {"agree": 2, "disagree": 0}, "on_each_pair's_order": {"agree": 1, "disagree": 0}}, "DD-r²SCAN against HSE06": {"on_each_member's_sign": {"agree": 2, "disagree": 0}, "on_each_pair's_order": {"agree": 1, "disagree": 0}, "mean_difference": -0.075, "mean_absolute_difference_as_percent_of_the_mean_size": 10.6, "mean_absolute_difference_in_changes_between_members_as_percent_of_their_mean_size": 16.4}, "HISS against HSE06": {"on_each_member's_sign": {"agree": 2, "disagree": 0}, "on_each_pair's_order": {"agree": 1, "disagree": 0}, "mean_difference": 0.3, "mean_absolute_difference_as_percent_of_the_mean_size": 42.6, "mean_absolute_difference_in_changes_between_members_as_percent_of_their_mean_size": 36.4}, "r²SCAN against HSE06": {"on_each_member's_sign": {"agree": 2, "disagree": 0}, "on_each_pair's_order": {"agree": 1, "disagree": 0}, "mean_difference": -0.32, "mean_absolute_difference_as_percent_of_the_mean_size": 45.4, "mean_absolute_difference_in_changes_between_members_as_percent_of_their_mean_size": 32.7}}}, {"quantity": "the mean of the two charges' relaxation energies, in eV", "methods_and_checks": ["DFT, in supercells of 120 to 224 sites, with the screened hybrid HSE06, r²SCAN with 1/ε∞ of exact exchange (DD-r²SCAN), the middle-range hybrid HISS and plain r²SCAN. Each has its own band edges and its own curves, along the line between the two charges' minima. A small v is a vacancy. These missed their lab check: 20 in HSE06, mostly in GaN, were too large by 0.17 eV on average (53% of their mean), as an offset and not a factor, though changes within a host were good to 28%."], "members": [{"member": "(+2/+1)", "note": "Its own record has further notes.", "HSE06": 0.02, "DD-r²SCAN": 0.02, "HISS": 0.02, "r²SCAN": 0.02}, {"member": "(+1/0)", "note": "Its own record has further notes.", "HSE06": 0.03, "DD-r²SCAN": 0.03, "HISS": 0.04, "r²SCAN": 0.02}], "agreement": {"margin": 0.03, "all methods": {"on_each_member's_sign": {"agree": 0, "disagree": 0, "too_close_to_tell": 2}, "on_each_pair's_order": {"agree": 0, "disagree": 0, "too_close_to_tell": 1}}, "DD-r²SCAN against HSE06": {"on_each_member's_sign": {"agree": 0, "disagree": 0, "too_close_to_tell": 2}, "on_each_pair's_order": {"agree": 0, "disagree": 0, "too_close_to_tell": 1}, "mean_difference": 0.0, "mean_absolute_difference_as_percent_of_the_mean_size": null, "mean_absolute_difference_in_changes_between_members_as_percent_of_their_mean_size": null}, "HISS against HSE06": {"on_each_member's_sign": {"agree": 0, "disagree": 0, "too_close_to_tell": 2}, "on_each_pair's_order": {"agree": 0, "disagree": 0, "too_close_to_tell": 1}, "mean_difference": 0.005, "mean_absolute_difference_as_percent_of_the_mean_size": null, "mean_absolute_difference_in_changes_between_members_as_percent_of_their_mean_size": null}, "r²SCAN against HSE06": {"on_each_member's_sign": {"agree": 0, "disagree": 0, "too_close_to_tell": 2}, "on_each_pair's_order": {"agree": 0, "disagree": 0, "too_close_to_tell": 1}, "mean_difference": -0.005, "mean_absolute_difference_as_percent_of_the_mean_size": null, "mean_absolute_difference_in_changes_between_members_as_percent_of_their_mean_size": null}}}]}